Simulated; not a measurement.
{"formula": "UGa3", "space_group": "Pm-3m", "property": "magnetic ground state among collinear orders", "method": {"name": "r²SCAN", "program": "dft", "known_error": "On compounds of Ce, Yb and the actinides in our tests, it told rightly whether a magnet has a net moment or is an antiferromagnet in 29 of 41, and gave moments to 30 of 43 that have no magnetic order."}, "notes": ["The moments are spins alone, and a site's is that within a sphere whose radius is about 0.4 of its atom's shortest bond.", "The values with spin–orbit coupling rest on a further run, with no atom moved and the spins started along c. All the others leave it out.", "A partly filled 5f shell has several states in r²SCAN, and a calculation can end in one that is up to 0.1 eV per atom above the lowest, with another gap and another ranking of the magnetic orders. In our tests, r²SCAN's volumes for metals with moments on uranium ran from 4% too small to 7% too large.", "The moments on uranium are the spins alone, without the orbital moment, which opposes the spin and is usually as large or larger. The real moments on uranium, and their order, may be quite different, and in many such metals they vanish.", "The fillings of the 5f orbitals in these states weren't compared, so some of the difference between them may not be a coupling of the spins.", "DFT can miss strong correlation in the 5f bands of uranium, so the real states at the Fermi level may be quite different.", "r²SCAN can give a metal moments that are too large, or that the real one lacks, and can choose the wrong order."], "caution": "Some of these results are doubtful; see the notes after them.", "structure": {"cell": {"a": 4.256}, "sites": [["U", "1a", 0, 0, 0], ["Ga", "3c", 0, 0.5, 0.5]], "relaxed_in": "r²SCAN", "starting_structure": "a measured one from the Crystallography Open Database"}, "values": {"magnetic_order": "antiferromagnetic", "kind_of_order_is_decided_in_this_method": true, "net_moment_μB_per_formula_unit": 0.0, "site_moments_μB": {"U": [2.22, -2.22]}, "with_spin_orbit": {"sizes_of_spin_moments_μB": {"U": 2.09}}, "without_it_on_the_same_k_points": {"sizes_of_spin_moments_μB": {"U": 2.23}}, "list_of_orders": [{"order": "the ground state's order (spins opposed in all of the U–U pairs at 4.27 Å)", "energy_meV_per_magnetic_atom": -123}, {"order": "spins opposed in 2/3 of the U–U pairs at 4.27 Å", "energy_meV_per_magnetic_atom": -45}, {"order": "parallel spins", "energy_meV_per_magnetic_atom": 0}, {"order": "spins opposed in 1/3 of the U–U pairs at 4.27 Å", "energy_meV_per_magnetic_atom": 11.5}]}, "measured": ["The measured magnetic order is antiferromagnetic, of type II, k = (1/2, 1/2, 1/2), at low temperature (quoted by Fujimori et al., arXiv:1709.06235, 2017).", "The measured ordered moment of its U atoms is 0.7 μB (quoted by Coad et al., Physica B: Condensed Matter, 2000). In U the orbital moment opposes the spin and is often the larger, so the measured moment can't be compared with a calculated spin, and any nearness of the two is chance.", "A real order can be non-collinear, or repeat over a longer distance than any of the few arrangements that are calculated.", "An ordered moment that is measured by neutrons includes the orbital part, and in an antiferromagnet is lowered by zero-point fluctuations of the spins, while a calculated one is the spin within a sphere."], "ground_state": {"method": "r²SCAN", "program": "dft", "energy_above_hull_meV_per_atom": 0}, "notes_on_the_results": {"notes": ["By their coarse meshes of k-points, the list's energies can be several meV off.", "Learned potentials relaxed some other structures of this formula and put them higher, and DFT didn't calculate them, so one may still be lower.", "Spins are opposed in all of the U–U pairs at 4.26 Å and in none at 6.02 Å. The spins form alternating (111) layers, 2.5 Å apart.", "This is the lowest state found from five collinear starts. The list's distances and energies, per U, are from rougher runs with fewer k-points, on the structure relaxed from parallel spins. With the two compared states relaxed and with the full k-points, this state lies 108 meV per U below parallel spins. The list leaves out the state without moments, which lies at +716."]}}